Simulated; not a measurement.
{"formula": "La5Sb4Te", "space_group": "Immm", "property": "electric field gradients and quadrupole couplings", "method": {"name": "r²SCAN+rVV10", "program": "dft", "known_error": "In our tests on 74 crystals, 83 quadrupole couplings of various elements lay typically 10% from the measured ones, and within 25% four times in five, though small ones can be far off."}, "notes": ["The gradients are for atoms at rest. Vzz is the tensor's principal value of largest size. A coupling is the size of eQVzz/h, for the isotope's tabulated quadrupole moment Q (Stone, IAEA, INDC(NDS)-0833, 2021). A site's number counts its element's sites in the structure's order.", "Spin–orbit coupling is left out, which can move the gradients at and beside Sb and Te. In our tests it moved some heavy elements' by next to nothing, and Bi's in Bi₂Se₃ by over half.", "At La1, La2, La3 and Te, a coarser mesh of k-points may change the gradient by up to a quarter, or by 0.04 × 10²¹ V/m² where it is small."], "caution": "Some of these results are doubtful; see the notes after them.", "structure": {"cell": {"a": 4.61, "b": 6.515, "c": 23.049}, "sites": [["La", "2a", 0, 0, 0], ["La", "4i", 0, 0, 0.1998], ["La", "4i", 0, 0, 0.3965], ["Sb", "4j", 0.5, 0, 0.099], ["Sb", "4j", 0.5, 0, 0.2999], ["Te", "2d", 0.5, 0, 0.5]], "relaxed_in": "r²SCAN+rVV10", "starting_structure": "a calculated one from the Alexandria database"}, "values": {"sites": {"La1": {"Vzz_1e21_V_per_m2": 6.55, "asymmetry": 0.02, "isotope": "139La", "quadrupole_coupling_size_MHz": 32.6, "highest_NQR_line_MHz": 6.99}, "La2": {"Vzz_1e21_V_per_m2": -0.39, "asymmetry": 0.28, "isotope": "139La", "quadrupole_coupling_size_MHz": 1.93, "highest_NQR_line_MHz": 0.409}, "La3": {"Vzz_1e21_V_per_m2": -2.98, "asymmetry": 0.25, "isotope": "139La", "quadrupole_coupling_size_MHz": 14.8, "highest_NQR_line_MHz": 3.16}, "Sb1": {"Vzz_1e21_V_per_m2": 0.83, "asymmetry": 0.33, "Vzz_axis": "along b (towards a neighbouring La)", "isotope": "121Sb", "quadrupole_coupling_size_MHz": 10.9, "highest_NQR_line_MHz": 3.2}, "Sb2": {"Vzz_1e21_V_per_m2": 1.18, "asymmetry": 0.95, "Vzz_axis": "along b (towards a neighbouring La)", "isotope": "121Sb", "quadrupole_coupling_size_MHz": 15.5, "highest_NQR_line_MHz": 4.12}, "Te": {"Vzz_1e21_V_per_m2": -2.4, "asymmetry": 0.83}}}, "ground_state": {"method": "r²SCAN+rVV10", "program": "dft", "energy_above_hull_meV_per_atom": 3, "magnetic_order": "none"}, "notes_on_the_results": {"notes": ["By Löwdin's projections, Sb1's p orbital along the axis of Vzz holds 1.31 electrons, and the two across it 1.31 each on average; Sb2's p orbital along the axis of Vzz holds 1.30 electrons, and the two across it 1.30 each on average. These counts move charge from anions to cations, so they compare only between sites with like neighbours, and to about 0.03 electron. In our tests an imbalance of under 0.2 electron followed the gradient poorly.", "Where the asymmetry is near 1, Vzz's sign and axis say little."]}, "run_times": {"this_property": ["r²SCAN+rVV10 single point with electric field gradients, 2 runs (10 atoms): 18 s (560 k-points) and 35 s (1,280 k-points) on 16 vCPUs (AMD EPYC).", "r²SCAN+rVV10 single point (10 atoms, 336 k-points): 27 s on 16 vCPUs (AMD EPYC).", "Together these used 21 vCPU-minutes."]}}